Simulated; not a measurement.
{"formula": "Nb2W", "space_group": "I4/mmm", "property": "optical response and colour of a metal", "method": {"name": "r²SCAN", "program": "dft", "known_error": "In our tests on 21 metals, its reflectance near 633 nm missed the measured one by 4 percentage points in the median, but by 19 to 28 in copper, TiN and AuAl₂, and in an earlier test by 38 in VN."}, "notes": ["The spectrum is that of independent particles, without local fields or spin–orbit coupling. The free electrons' damping isn't calculated, but taken as 0.1 eV. The transitions between bands are smeared by 0.1 eV, and their lifetimes, which would smooth peaks and dips, are left out.", "A reflectance is a flat surface's at normal incidence, and the colour is that of its mirror reflection in daylight. They and ε are means over polarisations. The film is free-standing and has that mean ε, and the sunlight is AM1.5G. The sphere is far smaller than the wavelength, and a value for a range is a mean over photon energy.", "The lowest plasmon is taken as the first energy at which ε₁ rises through zero with an ε₂ under 2, or under 5 if that zero is sharp. The strongest peak of energy loss can lie far higher. Over 8 eV ε₁ often grazes zero, so the plasmon can be many eV wide, and another zero could have counted. Its energy hasn't been tested against measurement."], "values": {"unscreened_plasma_energy_of_free_electrons_eV": 7.52, "least_unscreened_plasma_energy_over_polarisations_eV": 6.55, "polarisation_of_plasmon_and_onset": "across c", "lowest_plasmon_eV": 12.0, "interband_onset_eV": null, "reflectance_percent": {"450 nm": 56, "550 nm": 57, "633 nm": 58, "650 nm": 59}, "permittivity_at_633_nm": {"ε1": -2.0, "ε2": 24}, "interband_ε2": {"0.5 eV": 44, "0.75 eV": 48, "1 eV": 31, "1.25 eV": 24, "1.5 eV": 22, "2 eV": 24, "3 eV": 21, "5 eV": 27}, "plasmonic_quality_−ε1/ε2_at_633_nm": 0.08, "colour_CIELAB": {"L*": 80, "a*": 1, "b*": 1, "C*": 2}, "sunlight_absorbed_by_an_opaque_piece_percent": 33, "daylight_through_a_10_nm_film_percent": 19, "width_of_hyperbolic_range_eV": 0.0, "absorption_of_a_small_sphere_in_water_um2_per_um3": {"400 to 700 nm": 11, "700 to 1350 nm": 4.4}, "mean_interband_ε2_from_800_to_2500_nm": 32}, "structure": {"cell": {"a": 3.238, "c": 9.846}, "sites": [["Nb", "4e", 0, 0, 0.3382], ["W", "2a", 0, 0, 0]], "relaxed_in": "r²SCAN", "starting_structure": "a calculated one from the Alexandria database"}, "ground_state": {"method": "r²SCAN", "program": "dft", "energy_above_hull_meV_per_atom": 14, "magnetic_order": "none"}, "notes_on_the_results": {"notes": ["The free electrons' plasma energy is 7.52 eV (8.0 across c and 6.6 along c). The plasmon is given for light polarised across c, where the crystal conducts best. That polarisation's ε₁ first rises through zero at 2.34 eV, but with an ε₂ of 22 that is too damped to count as a plasmon. The lowest zero that is sharp, or has little loss, is the plasmon at 12.00 eV.", "Up to 8 eV, the mean ε₂ of the transitions between bands has a local peak of 27 at 5.0 eV. For light polarised across c, the ε₂ of the transitions between bands is already over 1 at 0.3 eV, the lowest energy that is looked at, so no onset is given. A clear window, in which it stays under 1 just above the plasmon, is looked for only where the plasmon lies under 5 eV.", "Between 0.5 and 5 eV, a small sphere of it in water absorbs with its most prominent peak at 3.72 eV, where its cross-section for each volume is 27 μm² per μm³ and ε is 0.28 + 14i for the polarisation that absorbs most. The sphere's plasmon needs ε₁ near −3.5 and a small ε₂.", "From 2.34 eV to 2.56 eV, ε₁ is negative for one polarisation and positive for another, and that is the widest of several such stretches. But to count as hyperbolic it has to be larger in size than ε₂ in both, and no such range is 0.05 eV wide. Within that stretch it comes nearest at 2.50 eV, where ε is 0.35 + 23i across c and −0.37 + 22i along c."]}, "run_times": {"this_property": ["r²SCAN single point with independent-particle optics (3 atoms, 1,125 k-points, 32 empty bands): 98 s on 4 vCPUs (AMD EPYC)."]}}